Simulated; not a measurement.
{"formula": "Ba3Bi2F", "space_group": "Cmcm", "property": "relaxed structure and formation energy", "method": {"name": "r²SCAN+rVV10", "program": "dft"}, "notes": ["A learned potential took the relaxation's first steps, and DFT finished it. No distortion of lower symmetry was looked for, except any that an order of spins or orbitals brings, so the crystal may be unstable against one.", "The values with spin–orbit coupling rest on a further run, with no atom moved. All the others leave it out.", "The hull is built from a list of measured and predicted phases of these elements, in the same method. Most of those were relaxed by a learned potential and then loosely by DFT, which in a few left the potential's cell as it was.", "Without spin–orbit coupling, which lowers free atoms of Tl, Pb, Bi and Po, the cohesive energy is too high.", "The states at the Fermi level are averaged over about 0.1 eV.", "A label such as Ba1 counts that element's sites, in the structure's order.", "The formation energy is relative to bcc Ba, rhombohedral Bi and F₂ molecules.", "Our list of phases has no other structure of this formula, so none was compared."], "values": {"formation_energy_eV_per_atom": -1.901, "energy_above_hull_meV_per_atom": 45, "cohesive_energy_eV_per_atom": 4.01, "band_gap_eV": 0.0, "states_at_fermi_level_per_eV_per_atom": 0.24, "unenhanced_sommerfeld_coefficient_mJ_per_K2_per_mol_of_atoms": 0.57, "density_g_per_cm3": 6.6, "volume_Å3_per_atom": 35.6, "magnetic_order": "none", "formation_energy_with_spin_orbit_eV_per_atom": -1.903, "band_gap_with_spin_orbit_eV": 0.0, "states_at_fermi_level_with_spin_orbit_per_eV_per_atom": 0.26, "dimensions_of_bonding": 3, "is_polar": false, "nearest_neighbours_Å": {"Ba–F": 2.59, "Ba–Bi": 3.56}, "neighbours": {"Ba1": "2 F at 2.73 Å (117° apart) and 4 Bi (2 at 3.56 and 2 at 3.84 Å)", "Ba2": "1 F at 2.59 Å, 1 Ba at 3.51 Å and 6 Bi (2 at 3.62, 2 at 3.66 and 2 at 3.73 Å)", "Bi1": "8 Ba (4 at 3.62 and 4 at 3.73 Å)", "Bi2": "8 Ba (2 at 3.56, 4 at 3.66 and 2 at 3.84 Å)", "F": "4 Ba (2 at 2.59 and 2 at 2.73 Å) [FBa₄ tetrahedron, angles 100 to 117°]"}, "shortest_distances_of_other_pairs_Å": {"Bi–Bi": 3.76}, "lowest_mixture_of_other_formulas": [{"formula": "Ba5Bi4", "space_group": "Cmce", "share_of_atoms": 0.75, "formation_energy_eV_per_atom": -1.187, "structure_is_by_analogy": true}, {"formula": "BaF2", "space_group": "Fm-3m", "share_of_atoms": 0.25, "formation_energy_eV_per_atom": -4.222, "structure_is_from": "the Materials Project"}], "energy_above_that_mixture_meV_per_atom": 45}, "structure": {"cell": {"a": 4.648, "b": 24.602, "c": 7.472}, "sites": [["Ba", "4c", 0, 0.2127, 0.25], ["Ba", "8f", 0, 0.4128, 0.0153], ["Bi", "4c", 0, 0.0079, 0.25], ["Bi", "4c", 0, 0.8225, 0.25], ["F", "4c", 0, 0.6548, 0.25]], "relaxed_in": "r²SCAN+rVV10", "before_relaxation": {"source": "a calculated one from the Alexandria database", "space_group": "Cmcm", "cell": {"a": 4.668, "b": 25.166, "c": 7.641}, "sites": [["Ba", "4c", 0, 0.2136, 0.25], ["Ba", "8f", 0, 0.4132, 0.013], ["Bi", "4c", 0, 0.0068, 0.25], ["Bi", "4c", 0, 0.8232, 0.25], ["F", "4c", 0, 0.6548, 0.25]]}}, "notes_on_the_results": {"notes": ["No moments survive from a start with parallel spins.", "Its electrons could fill whole bands, but these overlap the next by at least 0.80 eV."], "on_the_method": {"known_error": "On compounds with a large volume per atom in our tests, it missed measured formation enthalpies by 0.06 eV per atom and volumes by 1.7% on average. Its competing phases and elements may have used any of our builds. Put on one zero, their energies agreed within 0.13 meV per atom in nine of ten, but about one magnetic run in fifty ended in another state."}}, "run_times": {"relaxation_and_ground_state": ["The learned potential PET-MAD, first guess at the structure, which DFT may not use (12 atoms): 15 s on 4 vCPUs (AMD EPYC).", "r²SCAN+rVV10 single point (12 atoms, 20 k-points, spin-polarised): 16 s on 4 vCPUs (AMD EPYC).", "r²SCAN+rVV10 single point, 2 runs (12 atoms, 135 k-points, light settings): 8 s and 13 s (spin-polarised) on 16 vCPUs (AMD EPYC).", "r²SCAN+rVV10 relaxation, 2 runs (12 atoms): 24 s (135 k-points, 8 steps) and 24 s (288 k-points, 5 steps) on 16 vCPUs (AMD EPYC).", "r²SCAN+rVV10 single point with band energies (12 atoms, 120 k-points, bands at 98 k-points): 20 s on 16 vCPUs (AMD EPYC).", "r²SCAN+rVV10 single point with density of states (12 atoms, 80 k-points, 640-point k-mesh for the density of states): 16 s on 16 vCPUs (AMD EPYC).", "r²SCAN+rVV10+SOC single point with density of states (12 atoms, 80 k-points, 640-point k-mesh for the density of states): 53 s on 16 vCPUs (AMD EPYC).", "Together these used 44 vCPU-minutes."]}}